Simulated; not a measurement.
{"step": "CHCHN* → C2H2* + N*", "face": "NiAl(100)", "about": "Part of a network of reactions for the thermal atomic layer deposition of NiAl on itself. The slab was cut from the crystal at rev-vdW-DF2's lattice (a = 2.881 Å), and is 8.6 Å thick, with its lowest 57% of atoms held and Al outermost. In rev-vdW-DF2 its surface energy is 26% above that of the lowest face that was tried, (110), at chemical potentials midway between those of the film's equilibria with its two neighbouring solids. In rev-vdW-DF2's tests of this slab with Cl, CO and an adatom, a finer k-mesh than the energies' moved an energy of adsorption by up to 0.02 eV (1.4%), a wider cell (where the site was the same) by 0.007 eV (0.4%), and more held layers by 0.03 eV (1.9%), where the percentages are of those energies' mean size.", "method": "Plane-wave PAW DFT in our DFT code. rev-vdW-DF2 made the structures and vibrations, from starts that learned potentials proposed, and r²SCAN+rVV10, optB88-vdW and RPBE are single points on those structures. optB88-vdW is close kin to rev-vdW-DF2, so their agreement shows little, and RPBE has no dispersion, so it binds large fragments too weakly. A star marks what is adsorbed. Each fragment is alone in its cell on a clean face, where a film that grows is crowded and rough. Energies are electronic, with no zero-point energy unless they say so. The slab is Al48Ni36, with its lowest 48 atoms held, in a cell of 1.00 nm² by 25 Å, with a dipole correction. Its k-mesh is 2×2 shifted for structures and 3×3 shifted for energies, which are extrapolated from a Gaussian smearing of 0.2 eV. Each energy had a search for lower electronic states. rev-vdW-DF2's also tested for a magnet, and the other methods have spin only where it found one. Wavenumbers are with the slab held still, so by the reduced mass the stretch of a bond to one of its atoms is too low, by up to about half where that atom is much the lighter. Reactants and products are each at their lowest found, and apart, from runs that aren't among those timed here. Atoms count as bonded within 1.22 times the sum of their covalent radii plus 0.1 Å, and hollows of different stacking aren't told apart.", "search": "The learned potential PET-MAD began 18 scans and 40 guesses with the bonds half made, and refined the lowest, which it also tried at 24 other places. Another learned potential climbed from 32 copies of the lowest tops. DFT tried 2 of the lowest paths, and a lower one may exist. Moves between sites and conformers are taken to be faster than the step. One calculator jumped between all these structures, which is the likely cause of any warning on its trajectory's energy.", "known_errors": ["Against 15 barriers of small molecules on Ru, Rh, Ir and NiAl, derived from measurements (three are those of functionals that match molecular beams, one of them RPBE), the mean absolute error was 0.41 eV (46% of the mean size) in rev-vdW-DF2, 0.50 (55%) in r²SCAN+rVV10, 0.35 (39%) in optB88-vdW and 0.16 (18%) in RPBE. On average rev-vdW-DF2 put the 7 from the gas 0.56 eV (77%) too low, the 5 splittings on the surface 0.29 eV (31%) too low and the 3 recombinations 0.28 eV (22%) too high. In rev-vdW-DF2, 29 differences between them of over 0.2 eV (0.87 on average) were 58% off, and 86% had the right sign. So rev-vdW-DF2 missed our pass mark (0.2 eV and 25%, with differences under 50% off and 85% right in sign). RPBE met it. Trends between faces are barely tested. No measured case had a halogen, a precursor or a large ligand, or was on Mo or a silicide.", "A random 162 steps were searched again on PET-MAD alone, about three times as hard and from another seed. In rev-vdW-DF2 its top was over 0.1 eV lower (about 14% of a typical barrier) in 24, and that much higher in 11. Only 10 of the lower ones were converged saddles that lead to the products, and those were at most 0.5 eV lower.", "As a test of the program alone, VASP made r²SCAN+rVV10 single points on the same structures for 1099 steps of smaller fragments without spin. Its barriers differed from our DFT code's by a mean 0.004 eV (0.6% of their mean size), and by at most 0.03."], "outcome": "The top is a saddle that was converged on DFT's forces, with a negative curvature along its mode. DFT relaxations from its two sides gave the structures before and after it. Those could stop at 0.05 eV/Å, so either may be a shelf and no true minimum.", "top_above_the_reactants_eV": {"rev-vdW-DF2": 1.75, "r²SCAN+rVV10": 1.92, "optB88-vdW": 1.69, "RPBE": 1.89, "range": "0.23 eV, 13% of their mean size (0.23 eV without RPBE)"}, "reaction_energy_eV": {"rev-vdW-DF2": -0.23, "r²SCAN+rVV10": -0.17, "optB88-vdW": -0.3, "RPBE": -0.13, "range": "0.17 eV, 82% of their mean size (0.13 eV without RPBE)", "signs": "agree"}, "rates": {"about": "By transition-state theory, at kT/h over the highest in free energy of the top and the two sides, with no tunnelling, diffusion or count of equivalent paths. Where two fragments meet, a constant is per site, and is to be multiplied by both coverages. The adsorbate's atoms vibrate harmonically on a rigid slab, with imaginary modes and those under 50 cm⁻¹ raised to that, which understates the entropy of what is loosely bound.", "°C": [200, 300, 400], "forward": {"rev-vdW-DF2_zero_point_change_to_the_top_eV": -0.09, "rev-vdW-DF2_prefactor_over_the_top_at_300_°C_per_s": "7.4e+12", "log10_rate_constant_per_s": {"rev-vdW-DF2": [-4.8, -1.7, 0.6], "r²SCAN+rVV10": [-6.7, -3.2, -0.8], "optB88-vdW": [-4.2, -1.2, 1.0], "RPBE": [-6.4, -3.0, -0.6], "range": [2.5, 2.0, 1.8], "range_without_RPBE": [2.5, 2.0, 1.8]}}, "backward": {"rev-vdW-DF2_zero_point_change_to_the_top_eV": 0.01, "rev-vdW-DF2_prefactor_over_the_top_at_300_°C_per_s": "5.9e+12", "log10_rate_constant_per_s": {"rev-vdW-DF2": [-8.5, -4.8, -2.1], "r²SCAN+rVV10": [-9.7, -5.8, -3.0], "optB88-vdW": [-8.6, -4.9, -2.3], "RPBE": [-8.9, -5.1, -2.4], "range": [1.2, 1.0, 0.9], "range_without_RPBE": [1.2, 1.0, 0.9]}}}, "in_rev-vdW-DF2": {"apart": {"CHCHN*": "C to 2 Al; N to 2 Al", "C2H2*": "C to 2 Al (×2)", "N*": "N to 4 Al and 1 Ni"}, "along_the_path": {"before": {"eV_against_the_top_on_the_structures_mesh": -0.13, "parting_C3–N5_Å": 1.52, "bonded": "C to 2 Al; C to 1 Al; N to 2 Al"}, "top": {"eV_against_the_top_on_the_structures_mesh": 0.0, "parting_C3–N5_Å": 1.81, "bonded": "C to 2 Al (×2); N to 4 Al and 1 Ni"}, "after": {"eV_against_the_top_on_the_structures_mesh": -1.53, "parting_C3–N5_Å": 3.24, "bonded": "C to 2 Al (×2); N to 4 Al and 1 Ni"}}, "at_the_top": {"bonds_to_the_slab_Å": {"C1–Al(s)": [1.99, 2.07], "C3–Al(s)": [2.0, 2.41], "N5–Al(s)": [1.93, 1.95, 2.2, 2.49], "N5–Ni(s)": [2.26]}, "own_bonds_Å": {"C1–H2": 1.1, "C1–C3": 1.49, "C3–H4": 1.1, "C3–N5": 1.81}, "bader_charge_e": -3.52, "bader_charges_e": {"C1": -1.23, "H2": 0.01, "C3": -0.5, "H4": 0.04, "N5": -1.84}, "work_function_eV": {"clean": 4.22, "with_it": 4.11}, "d_band_centre_of_the_bonded_atoms_when_clean_eV": -1.98, "largest_move_of_a_slab_atom_Å": 0.74, "wavenumbers_cm-1": "241i 265 306 343 406 465 551 573 718 922 966 1062 1176 2953 3005", "structure_Å": "C1 0.00 0.00 1.61; H2 0.50 -0.40 2.50; C3 -1.49 -0.12 1.59; H4 -1.97 -0.28 2.56; N5 -2.03 -1.60 0.70; Al(s) -0.02 -1.09 -0.06; Al(s) 1.07 1.26 0.36; Al(s) -2.38 0.76 0.02; Ni(s) -1.96 -1.24 -1.53; Al(s) -3.84 -1.73 0.00; Al(s) -1.54 -3.34 0.03"}}, "run_times": ["a search for a fragment's poses with the learned potential PET-MAD (89 atoms): 398 s on 16 vCPUs (Intel Xeon).", "a search for a step's saddles with the learned potential PET-MAD (89 atoms): 1,067 s on 16 vCPUs (AMD EPYC).", "rev-vdW-DF2 search for a saddle and its ends in our DFT code, with the learned potential PET-MAD choosing the steps, 2 runs (89 atoms): 1,101 to 6,203 s each on 16 vCPUs (Intel Xeon).", "rev-vdW-DF2 relaxation of a slab in our DFT code (84 atoms): 53 s on 16 vCPUs (Intel Xeon).", "rev-vdW-DF2 single point on a slab in our DFT code, with a search for lower electronic states, 3 runs (84 to 89 atoms): 25 to 516 s each on 16 vCPUs (AMD EPYC, Intel Xeon).", "r²SCAN+rVV10 single point on a slab in our DFT code, with a search for lower electronic states, 2 runs (84 to 89 atoms): 118 to 214 s each on 16 vCPUs (AMD EPYC, Intel Xeon).", "optB88-vdW single point on a slab in our DFT code, with a search for lower electronic states, 2 runs (84 to 89 atoms): 33 to 37 s each on 16 vCPUs (AMD EPYC).", "RPBE single point on a slab in our DFT code, with a search for lower electronic states, 2 runs (84 to 89 atoms): 58 to 100 s each on 16 vCPUs (Intel Xeon).", "searches for saddles and their ends with a learned potential, and not DFT (89 atoms): 26 s on one shared H100.", "rev-vdW-DF2 force constants of an adsorbate by finite differences in our DFT code (89 atoms): 401 s on 16 vCPUs (Intel Xeon)."]}